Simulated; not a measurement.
{"formula": "La2RhPt3Ga4", "space_group": "P-4m2", "property": "electric field gradients and quadrupole couplings", "method": {"name": "r²SCAN", "program": "dft", "known_error": "These runs use's own PAW data, which differ from the ground state's."}, "notes": ["The gradients are for atoms at rest. Vzz is the tensor's principal value of largest size. A coupling is the size of eQVzz/h, for the isotope's tabulated quadrupole moment Q (Stone, IAEA, INDC(NDS)-0833, 2021). A site's number counts its element's sites in the structure's order.", "Spin–orbit coupling is left out, which can move the gradients at and beside Pt. In our tests it moved some heavy elements' by next to nothing, and Bi's in Bi₂Se₃ by over half."], "caution": "Some of these results are doubtful; see the notes after them.", "values": {"sites": {"La": {"Vzz_1e21_V_per_m2": 4.26, "asymmetry": 0.42, "isotope": "139La", "quadrupole_coupling_size_MHz": 21.2, "highest_NQR_line_MHz": 4.47}, "Rh": {"Vzz_1e21_V_per_m2": 2.95, "asymmetry": 0.0}, "Pt1": {"Vzz_1e21_V_per_m2": 12.7, "asymmetry": 0.0, "Vzz_axis": "along c"}, "Pt2": {"Vzz_1e21_V_per_m2": -4.81, "asymmetry": 0.24, "Vzz_axis": "along c (towards a neighbouring Ga)"}, "Ga1": {"Vzz_1e21_V_per_m2": -2.55, "asymmetry": 0.0, "isotope": "69Ga", "quadrupole_coupling_size_MHz": 10.5, "highest_NQR_line_MHz": 5.26}, "Ga2": {"Vzz_1e21_V_per_m2": -2.19, "asymmetry": 0.0, "isotope": "69Ga", "quadrupole_coupling_size_MHz": 9.06, "highest_NQR_line_MHz": 4.53}, "Ga3": {"Vzz_1e21_V_per_m2": -3.98, "asymmetry": 0.18, "isotope": "69Ga", "quadrupole_coupling_size_MHz": 16.5, "highest_NQR_line_MHz": 8.27}}}, "structure": {"cell": {"a": 4.31, "c": 10.372}, "sites": [["La", "2g", 0, 0.5, 0.2505], ["Rh", "1a", 0, 0, 0], ["Pt", "1b", 0.5, 0.5, 0], ["Pt", "2g", 0, 0.5, 0.6327], ["Ga", "1c", 0.5, 0.5, 0.5], ["Ga", "1d", 0, 0, 0.5], ["Ga", "2g", 0, 0.5, 0.875]], "relaxed_in": "r²SCAN", "starting_structure": "a calculated one from the Alexandria database"}, "ground_state": {"method": "r²SCAN", "program": "dft", "energy_above_hull_meV_per_atom": 0, "magnetic_order": "none"}, "notes_on_the_results": {"notes": ["At Pt2, a coarser mesh of k-points changes the gradient by 7%.", "By Löwdin's projections in the DFT code, Pt1's d orbitals hold 8.96 electrons, and dxy + dx²−y² − (dxz + dyz)/2 − dz² is −0.08, with z along the axis of Vzz; Pt2's d orbitals hold 8.98 electrons, and dxy + dx²−y² − (dxz + dyz)/2 − dz² is −0.02, with z along the axis of Vzz. These counts move charge from anions to cations, so they compare only between sites with like neighbours, and to about 0.03 electron. A positive imbalance makes Vzz more positive, but uneven p orbitals, which aren't counted, often outweigh it.", "The gradient at Pt1 and Pt2 is what is left of large parts that cancel.", "At La, Rh, Ga1, Ga2 and Ga3, a coarser mesh of k-points may change the gradient by up to a quarter, or by 0.04 × 10²¹ V/m² where it is small.", "We haven't compared a gradient at Pt1 and Pt2 with measurement, so the known error doesn't cover it."]}, "run_times": {"this_property": ["r²SCAN single point with electric field gradients (10 atoms, 2,000 k-points): 3.2 min on 4 vCPUs (Intel Xeon).", "r²SCAN single point with electric field gradients on a coarser k-mesh as a check (10 atoms, 968 k-points): 62 s on 4 vCPUs (Intel Xeon).", "r²SCAN single point (10 atoms, 486 k-points): 55 s on 4 vCPUs (AMD EPYC).", "Together these used 21 vCPU-minutes."]}}